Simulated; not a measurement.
{"formula": "Be2GeSiAs4", "space_group": "I-4", "property": "surface energy and band edges", "of": {"face": "(1 1 0)", "terminations": ["As, with BeSi at 0.11 Å beneath it as cut", "BeGeAs2, with As at 1.79 Å beneath it as cut"]}, "method": {"name": "r²SCAN on a slab, with HSE06 for the band edges that are marked so", "program": "dft", "known_error": "In our tests on ten faces, ionisation energies were on average 0.4 eV off in HSE06 and 0.8 in r²SCAN, and up to 1.1 and 1.7 too low (MgO), and seven faces' affinities 0.3 and 0.4 eV off on average, and up to 0.9 and 1.2; the surface energy is untested."}, "notes": ["The band edges are the crystal's own, and leave out the face's states in the gap, which either side may hold.", "The cut breaks 4.9 Be–As (2.25 to 2.26 Å), 2.5 Ge–As (2.43 Å) and 2.5 Si–As (2.37 Å) bonds per nm², for the two new faces together.", "The slab's two sides differ, so its energy and stress are their means, and any pair of numbers is in the order of the terminations.", "The slab is bare and stoichiometric. A learned potential (PET-OMat) chose its cut and starting positions, from which r²SCAN relaxed it, with its middle held. A reconstruction may have been missed."], "structure": {"cell": {"a": 5.367, "c": 10.745}, "sites": [["Be", "2a", 0, 0, 0], ["Be", "2c", 0, 0.5, 0.25], ["Ge", "2b", 0, 0, 0.5], ["Si", "2d", 0, 0.5, 0.75], ["As", "8g", 0.2274, 0.2441, 0.1273]], "relaxed_in": "r²SCAN", "starting_structure": "a calculated one from the Open Quantum Materials Database", "slab": {"atoms": 40, "thickness_A": 19.0, "surface_cell": {"a": 6.58, "b": 6.58, "gamma": 109.5}}}, "values": {"mean_surface_energy_J_per_m2": 0.96, "ionisation_energy_eV": [5.3, 5.25], "electron_affinity_eV": [4.43, 4.38], "ionisation_energy_hse06_eV": [5.49, 5.43], "electron_affinity_hse06_eV": [4.24, 4.17], "empty_surface_states_below_conduction_bottom_eV": 0.37, "mean_tensile_surface_stress_averaged_over_directions_N_per_m": 0.7, "outer_atoms_move_out_from_slab_middle_A": [{"As": 0.09}, {"As": {"least": 0.07, "greatest": 0.3}, "Be": -0.44, "Ge": -0.4}]}, "ground_state": {"method": "r²SCAN", "program": "dft", "energy_above_hull_meV_per_atom": 0, "magnetic_order": "none"}, "notes_on_the_results": {"notes": ["The remaining notes are on the crystal's structure and ground state.", "At its size, the gap in r²SCAN is typically 20 to 40% too narrow, by our tests, and can be under half the real one."]}, "run_times": {"this_property": ["The learned potential PET-OMat, first guess at the structure, which DFT may not use (8 atoms): 8 s on 4 vCPUs (AMD EPYC).", "The learned potential PET-OMat, screening and relaxations of candidate slabs, 4 runs (at most 128 atoms): from 43 s (1 face) to 5.0 min (14 faces) on 16 vCPUs, summing to 8.1 min.", "r²SCAN single point, 23 runs: from 17 s (16 atoms, 126 k-points) to 6.2 min (80 atoms, 54 k-points, cell with vacuum) on 16 vCPUs (AMD EPYC), summing to 30 min.", "r²SCAN single point, 5 runs: from 19 s (8 atoms, 225 k-points) to 48 s (16 atoms, 112 k-points) on 4 vCPUs (AMD EPYC), summing to 2.5 min.", "r²SCAN relaxation in a fixed cell, 4 runs (cell with vacuum): from 30 s (24 atoms, 16 k-points, 6 steps) to 2.0 min (64 atoms, 15 k-points, 5 steps) on 16 vCPUs (AMD EPYC), summing to 4.6 min.", "r²SCAN single point with band energies, 2 runs (cell with vacuum): 60 s (40 atoms, 25 k-points, bands at 20 k-points) and 2.9 min (64 atoms, 18 k-points, bands at 22 k-points) on 16 vCPUs (AMD EPYC).", "r²SCAN single point with band energies, 2 runs (8 atoms, bands at 1 k-point): 9 s (5×5×5 k-mesh) and 10 s (128 k-points) on 4 vCPUs (AMD EPYC).", "HSE06 single point with band energies (8 atoms, 5×5×5 k-mesh, bands at 2 k-points): 33 s on 16 vCPUs (AMD EPYC).", "HSE06 single point, 2 runs (cell with vacuum): 6.6 min (24 atoms, 9 k-points) and 21 min (48 atoms, 6 k-points) on 16 vCPUs (AMD EPYC).", "Together these used 20 vCPU-hours.", "These runs were for 6 cuts of its faces together."]}}